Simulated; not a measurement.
{"formula": "CsAg2F7", "space_group": "C2/c", "property": "spin–orbit splittings at the band edges", "method": {"name": "r²SCAN with spin–orbit coupling", "program": "dft", "known_error": "In our tests on 11 semiconductors with no atom heavier than tellurium, r²SCAN's split-off energies were typically 5% under the measured ones (in Carrier and Wei, arXiv:cond-mat/0403409), while its gaps are usually too narrow, and its spin splittings have had only one test against measurement (Sakano et al., arXiv:1205.3005)."}, "notes": ["The bands, and so the gap, were made self-consistent with spin–orbit coupling, with no atom moved.", "The crystal has an inversion, which with time reversal keeps every level twofold, so no band's spins are split.", "Coordinates of k are in the reciprocal axes of the conventional cell.", "The remaining notes are on the crystal's structure and ground state.", "In our tests on oxides and fluorides of Cu or Ag that is beyond divalent, the gap in r²SCAN was typically 45 to 65% narrower than HSE06's, which may itself be too wide."], "values": {"r²SCAN_gap_without_the_coupling_eV": 1.48, "r²SCAN_gap_with_the_coupling_eV": 1.47, "valence_top_at": "Γ", "conduction_bottom_at": "near k = (0.5, 0, −0.08)", "valence_spin_splitting_meV": 0, "valence_spin_splitting_coefficient_α_eV_Å": 0, "conduction_spin_splitting_meV": 0, "conduction_spin_splitting_coefficient_α_eV_Å": 0}, "structure": {"cell": {"a": 11.32, "b": 10.771, "c": 6.728, "beta": 120.16}, "sites": [["Cs", "4e", 0, 0.1919, 0.25], ["Ag", "8f", 0.1828, 0.3962, 0.865], ["F", "4e", 0, 0.6837, 0.25], ["F", "8f", 0.1404, 0.0359, 0.0284], ["F", "8f", 0.1285, 0.4591, 0.4639], ["F", "8f", 0.2376, 0.2474, 0.7739]], "relaxed_in": "r²SCAN", "starting_structure": "a guess, made by putting other elements into another crystal's structure, and relaxing or resizing it with learned potentials"}, "ground_state": {"method": "r²SCAN", "program": "dft", "energy_above_hull_meV_per_atom": 0, "magnetic_order": "none"}, "notes_on_the_results": {"notes": ["Without the coupling, neither edge is a threefold level that lies clear of the other bands, so no split-off energy is given."]}, "run_times": {"this_property": ["r²SCAN+SOC single point with band energies (20 atoms, 32 k-points, with a search for the band edges over many further k-points): 23 s on 16 vCPUs (Intel Xeon)."]}}